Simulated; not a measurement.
{"formula": "C11H13N2O2PS", "space_group": "P-1", "property": "electric field gradients and quadrupole couplings", "method": {"name": "r²SCAN+rVV10", "program": "dft", "known_error": "In our tests on 74 crystals, 83 quadrupole couplings of various elements lay typically 10% from the measured ones, and within 25% four times in five, though small ones can be far off."}, "notes": ["The gradients are for atoms at rest. Vzz is the tensor's principal value of largest size. A coupling is the size of eQVzz/h, for the isotope's tabulated quadrupole moment Q (Stone, IAEA, INDC(NDS)-0833, 2021). A site's number counts its element's sites in the structure's order.", "Our tests had no ²H, and no ¹⁴N in a molecule. Where water or a CH₃, NH₃ or NH₄ group turns, a measured coupling is an average, and can be far smaller.", "The remaining notes are on the crystal's structure and ground state.", "In a crystal of molecules, the gap in r²SCAN+rVV10 was typically 35 to 45% narrower than by G₀W₀ in our tests."], "caution": "Some of these results are doubtful; see the notes after them.", "values": {"sites": {"C1": {"Vzz_1e21_V_per_m2": 2.3, "asymmetry": 0.29}, "C2": {"Vzz_1e21_V_per_m2": -2.89, "asymmetry": 0.35}, "C3": {"Vzz_1e21_V_per_m2": 3.87, "asymmetry": 0.19}, "C4": {"Vzz_1e21_V_per_m2": 3.59, "asymmetry": 0.3}, "C5": {"Vzz_1e21_V_per_m2": 3.07, "asymmetry": 0.73}, "C6": {"Vzz_1e21_V_per_m2": 1.41, "asymmetry": 0.88}, "C7": {"Vzz_1e21_V_per_m2": 3.37, "asymmetry": 0.11}, "C8": {"Vzz_1e21_V_per_m2": 5.37, "asymmetry": 0.29}, "C9": {"Vzz_1e21_V_per_m2": 0.86, "asymmetry": 0.35}, "C10": {"Vzz_1e21_V_per_m2": 3.53, "asymmetry": 0.21}, "C11": {"Vzz_1e21_V_per_m2": 2.6, "asymmetry": 0.11}, "H1": {"Vzz_1e21_V_per_m2": 2.65, "asymmetry": 0.09, "isotope": "2H", "quadrupole_coupling_size_MHz": 0.183, "highest_NQR_line_MHz": 0.141}, "H2": {"Vzz_1e21_V_per_m2": 2.75, "asymmetry": 0.08, "isotope": "2H", "quadrupole_coupling_size_MHz": 0.19, "highest_NQR_line_MHz": 0.147}, "H3": {"Vzz_1e21_V_per_m2": 2.73, "asymmetry": 0.08, "isotope": "2H", "quadrupole_coupling_size_MHz": 0.189, "highest_NQR_line_MHz": 0.145}, "H4": {"Vzz_1e21_V_per_m2": 2.66, "asymmetry": 0.06, "isotope": "2H", "quadrupole_coupling_size_MHz": 0.184, "highest_NQR_line_MHz": 0.141}, "H5": {"Vzz_1e21_V_per_m2": 2.86, "asymmetry": 0.05, "isotope": "2H", "quadrupole_coupling_size_MHz": 0.198, "highest_NQR_line_MHz": 0.151}, "H6": {"Vzz_1e21_V_per_m2": 2.71, "asymmetry": 0.07, "isotope": "2H", "quadrupole_coupling_size_MHz": 0.187, "highest_NQR_line_MHz": 0.144}, "H7": {"Vzz_1e21_V_per_m2": 2.83, "asymmetry": 0.03, "isotope": "2H", "quadrupole_coupling_size_MHz": 0.196, "highest_NQR_line_MHz": 0.148}, "H8": {"Vzz_1e21_V_per_m2": 2.64, "asymmetry": 0.09, "isotope": "2H", "quadrupole_coupling_size_MHz": 0.182, "highest_NQR_line_MHz": 0.141}, "H9": {"Vzz_1e21_V_per_m2": 2.82, "asymmetry": 0.04, "isotope": "2H", "quadrupole_coupling_size_MHz": 0.195, "highest_NQR_line_MHz": 0.148}, "H10": {"Vzz_1e21_V_per_m2": 2.85, "asymmetry": 0.01, "isotope": "2H", "quadrupole_coupling_size_MHz": 0.197, "highest_NQR_line_MHz": 0.148}, "H11": {"Vzz_1e21_V_per_m2": 2.63, "asymmetry": 0.07, "isotope": "2H", "quadrupole_coupling_size_MHz": 0.182, "highest_NQR_line_MHz": 0.14}, "H12": {"Vzz_1e21_V_per_m2": 2.79, "asymmetry": 0.05, "isotope": "2H", "quadrupole_coupling_size_MHz": 0.193, "highest_NQR_line_MHz": 0.147}, "H13": {"Vzz_1e21_V_per_m2": 2.91, "asymmetry": 0.07, "isotope": "2H", "quadrupole_coupling_size_MHz": 0.201, "highest_NQR_line_MHz": 0.154}, "P": {"Vzz_1e21_V_per_m2": -5.93, "asymmetry": 0.4}, "O1": {"Vzz_1e21_V_per_m2": 15.5, "asymmetry": 0.67, "isotope": "17O", "quadrupole_coupling_size_MHz": 9.57, "highest_NQR_line_MHz": 2.67}, "O2": {"Vzz_1e21_V_per_m2": -15.0, "asymmetry": 0.2, "isotope": "17O", "quadrupole_coupling_size_MHz": 9.28, "highest_NQR_line_MHz": 2.76}, "N1": {"Vzz_1e21_V_per_m2": -10.4, "asymmetry": 0.19, "Vzz_axis": "at 87° to its shortest bond (to C)", "isotope": "14N", "quadrupole_coupling_size_MHz": 5.12, "highest_NQR_line_MHz": 4.08}, "N2": {"Vzz_1e21_V_per_m2": -7.57, "asymmetry": 0.14, "Vzz_axis": "at 85° to its shortest bond (to C)", "isotope": "14N", "quadrupole_coupling_size_MHz": 3.74, "highest_NQR_line_MHz": 2.94}, "S": {"Vzz_1e21_V_per_m2": 17.1, "asymmetry": 0.29, "isotope": "33S", "quadrupole_coupling_size_MHz": 28.6, "highest_NQR_line_MHz": 14.5}}}, "structure": {"cell": {"a": 6.813, "b": 9.796, "c": 10.185, "alpha": 61.21, "beta": 77.49, "gamma": 83.14}, "sites": [["C", "2i", 0.1048, 0.254, 0.059], ["C", "2i", 0.1094, 0.1044, 0.1824], ["C", "2i", 0.1123, 0.657, 0.601], ["C", "2i", 0.2045, 1.0008, 0.8309], ["C", "2i", 0.2073, 0.9304, 0.4411], ["C", "2i", 0.2241, 0.0751, 0.2935], ["C", "2i", 0.2198, 0.3702, 0.0436], ["C", "2i", 0.3102, 0.1417, 0.693], ["C", "2i", 0.3154, 0.5745, 0.6167], ["C", "2i", 0.343, 0.1933, 0.2726], ["C", "2i", 0.3429, 0.3396, 0.1482], ["H", "2i", 0.0003, 0.5828, 0.6061], ["H", "2i", 0.0118, 0.2774, 0.976], ["H", "2i", 0.0576, 0.6888, 0.6915], ["H", "2i", 0.2045, 1.0021, 0.9376], ["H", "2i", 0.2137, 0.4862, 0.9485], ["H", "2i", 0.2735, 0.8921, 0.8371], ["H", "2i", 0.3022, 0.4652, 0.7228], ["H", "2i", 0.3614, 0.1178, 0.597], ["H", "2i", 0.3681, 0.5464, 0.5236], ["H", "2i", 0.4264, 0.646, 0.6166], ["H", "2i", 0.4313, 0.184, 0.7177], ["H", "2i", 0.4339, 0.167, 0.3573], ["H", "2i", 0.4328, 0.431, 0.1348], ["P", "2i", 0.0615, 0.7981, 0.3051], ["O", "2i", 0.1584, 0.2674, 0.6519], ["O", "2i", 0.2675, 0.9225, 0.5499], ["N", "2i", 0.001, 0.9843, 0.1987], ["N", "2i", 0.1177, 0.8032, 0.4557], ["S", "2i", 0.2601, 0.6911, 0.2205]], "relaxed_in": "r²SCAN+rVV10", "starting_structure": "a measured one from the Crystallography Open Database"}, "ground_state": {"method": "r²SCAN+rVV10", "program": "dft", "energy_above_hull_meV_per_atom": 201, "magnetic_order": "none"}, "notes_on_the_results": {"notes": ["By Löwdin's projections, N1's p orbital along the axis of Vzz holds 1.70 electrons, and the two across it 1.23 each on average; N2's p orbital along the axis of Vzz holds 1.61 electrons, and the two across it 1.25 each on average. These counts move charge from anions to cations, so they compare only between sites with like neighbours, and to about 0.03 electron. In our tests such counts followed large changes of a gradient, but not always those of about 10%.", "Where the asymmetry is near 1, Vzz's sign and axis say little.", "The remaining notes are on the crystal's structure and ground state.", "Its volume ends 7% smaller than in the measured structure from which it began. The calculation leaves out thermal and zero-point expansion."]}, "run_times": {"this_property": ["r²SCAN+rVV10 single point with electric field gradients (60 atoms, 80 k-points): 31 s on 16 vCPUs (Intel Xeon).", "r²SCAN+rVV10 single point (60 atoms, 80 k-points): 54 s on 16 vCPUs (Intel Xeon).", "Together these used 23 vCPU-minutes."]}}